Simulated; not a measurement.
{"formula": "Ca2Ir2ZnAl", "space_group": "Ibam", "property": "Mössbauer parameters", "of": {"nucleus": "193Ir"}, "method": {"name": "r²SCAN", "program": "dft", "known_error": "These runs use's own PAW data, which differ from the ground state's."}, "notes": ["Spin–orbit coupling is left out, which can move the gradients at and beside Ir. In our tests it moved some heavy elements' by next to nothing, and Bi's in Bi₂Se₃ by over half.", "Where the asymmetry is near 1, the signs and Vzz's axis say little."], "structure": {"cell": {"a": 5.853, "b": 13.933, "c": 5.877}, "sites": [["Ca", "8j", 0.2423, 0.1725, 0], ["Ir", "8j", 0.2349, 0.397, 0], ["Zn", "4a", 0, 0, 0.25], ["Al", "4b", 0.5, 0, 0.25]], "relaxed_in": "r²SCAN", "starting_structure": "a calculated one from the Alexandria database"}, "values": {"sites": {"Ir": {"isomer_shift_mm_per_s": 1.6, "quadrupole_splitting_mm_per_s": 0.53, "Vzz_1e21_V_per_m2": 3.11, "asymmetry": 0.82, "Vzz_axis": "at 37° to its shortest bond (to Al)"}}}, "ground_state": {"method": "r²SCAN", "program": "dft", "energy_above_hull_meV_per_atom": 78, "magnetic_order": "none"}, "notes_on_the_results": {"notes": ["The parameters are for atoms at rest. Velocities are for the γ ray of 73 keV. The splitting has the sign of eQVzz, for the ground level's tabulated quadrupole moment Q of +751 mb (Stone, IAEA, INDC(NDS)-0833, 2021).", "At Ir, a coarser mesh of k-points changes the quadrupole splitting by 0.05 mm/s.", "By Löwdin's projections in the DFT code, Ir's d orbitals hold 8.47 electrons, and dxy + dx²−y² − (dxz + dyz)/2 − dz² is +0.04, with z along the axis of Vzz. These counts move charge from anions to cations, so they compare only between sites with like neighbours, and to about 0.03 electron. A positive imbalance makes Vzz more positive, but uneven p orbitals, which aren't counted, often outweigh it.", "The isomer shift is against Ir metal, from the density at the nucleus by a straight line that is fitted to the measured shifts of 7 sites. So few sites make the known error itself unsure, and five of them are complex ions, which we calculated in salts of our own choice."]}, "run_times": {"this_property": ["r²SCAN single point with electric field gradients (12 atoms, 864 k-points): 37 s on 4 vCPUs (AMD EPYC).", "r²SCAN single point with electric field gradients on a coarser k-mesh as a check (12 atoms, 432 k-points): 69 s on 4 vCPUs (Intel Xeon).", "r²SCAN single point (12 atoms, 432 k-points): 15 s on 16 vCPUs (AMD EPYC).", "Together these used 11 vCPU-minutes."]}}